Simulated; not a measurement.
{"formula": "As2S3O12", "space_group": "P2_1/c", "property": "surface energy and band edges", "of": {"face": "(0 0 1)", "termination": "O, with 2 O at 0.30 Å beneath it as cut"}, "method": {"name": "r²SCAN+rVV10 on a slab, with HSE06 for the band edges that are marked so", "program": "dft", "known_error": "In our tests on ten faces, ionisation energies were on average 0.4 eV off in HSE06 and 0.8 in r²SCAN, and up to 1.1 and 1.7 too low (MgO), and seven faces' affinities 0.3 and 0.4 eV off on average, and up to 0.9 and 1.2; the surface energy is untested."}, "notes": ["The band edges are the crystal's own, and leave out the face's states in the gap.", "Layers, chains or molecules can stay where the learned potential left them, with forces under the limit, so the outer atoms' moves are unsure.", "The cut breaks no bond between nearest neighbours.", "The slab is bare and stoichiometric. A learned potential (PET-OMat) chose its cut and starting positions, from which r²SCAN+rVV10 relaxed it, with its middle held. A reconstruction may have been missed.", "The remaining notes are on the crystal's structure and ground state.", "The gap in r²SCAN+rVV10 is typically 20 to 30% too narrow, by our tests."], "values": {"surface_energy_J_per_m2": 0.2, "ionisation_energy_eV": 9.01, "electron_affinity_eV": 3.73, "ionisation_energy_hse06_eV": 9.81, "electron_affinity_hse06_eV": 3.32, "gap_at_face_eV": 5.07, "filled_surface_states_above_valence_top_eV": 0.22, "tensile_surface_stress_averaged_over_directions_N_per_m": 0.0, "outer_atoms_move_out_from_slab_middle_A": {"O": -0.04}}, "structure": {"cell": {"a": 9.371, "b": 5.201, "c": 19.01, "beta": 89.76}, "sites": [["As", "4e", 0.1251, 0.1803, 0.3686], ["As", "4e", 0.3718, 0.2517, 0.1288], ["S", "4e", 0.1424, 0.5805, 0.6842], ["S", "4e", 0.1969, 0.0501, 0.5139], ["S", "4e", 0.4209, 0.1448, 0.8489], ["O", "4e", -0.0004, 0.5552, 0.6424], ["O", "4e", 0.1081, 0.0531, 0.5761], ["O", "4e", 0.1417, 0.2371, 0.9635], ["O", "4e", 0.156, 0.6676, 0.2125], ["O", "4e", 0.1511, 0.1382, 0.2303], ["O", "4e", 0.2174, 0.6831, 0.9761], ["O", "4e", 0.2624, 0.0709, 0.8454], ["O", "4e", 0.253, 0.5414, 0.6241], ["O", "4e", 0.3449, 0.1633, 0.5359], ["O", "4e", 0.4282, 0.1001, 0.3789], ["O", "4e", 0.4912, 0.095, 0.7833], ["O", "4e", 0.4793, 0.5521, 0.4037]], "relaxed_in": "r²SCAN+rVV10", "starting_structure": "a measured one from the Crystallography Open Database", "slab": {"atoms": 136, "thickness_A": 38.0, "surface_cell": {"a": 5.2, "b": 9.37, "gamma": 90.0}}}, "ground_state": {"method": "r²SCAN+rVV10", "program": "dft", "energy_above_hull_meV_per_atom": 0, "magnetic_order": "none"}, "run_times": {"this_property": ["The learned potential PET-OMat, first guess at the structure, which DFT may not use (68 atoms): 19 s on 4 vCPUs (AMD EPYC).", "The learned potential PET-OMat, screening and relaxations of candidate slabs, 6 runs: from 8 s (at most 128 atoms) to 15 min (at most 200 atoms, 7 faces) on 16 vCPUs (AMD EPYC), summing to 33 min.", "r²SCAN+rVV10 relaxation in a fixed cell, 6 runs (cell with vacuum): from 63 s (68 atoms, 8 k-points, 10 steps) to 6.4 min (136 atoms, 4 k-points, 21 steps) on 16 vCPUs, summing to 19 min.", "r²SCAN+rVV10 single point, 12 runs: from 10 s (68 atoms, 6 k-points, cell with vacuum) to 3.7 min (204 atoms, 6 k-points, cell with vacuum) on 16 vCPUs, summing to 14 min.", "r²SCAN+rVV10 single point with band energies, 5 runs: from 11 s (68 atoms, 8 k-points, bands at 1 k-point) to 10 min (204 atoms, 6 k-points, bands at 10 k-points, cell with vacuum) on 16 vCPUs, summing to 18 min.", "HSE06 single point with band energies (68 atoms, 6 k-points, bands at 2 k-points): 53 s on 32 vCPUs (Intel Xeon).", "HSE06 single point, 3 runs (cell with vacuum): from 1.7 min (68 atoms, 6 k-points) to 7.9 min (136 atoms, 3 k-points) on 16 vCPUs (Intel Xeon), summing to 14 min.", "Together these used 27 vCPU-hours.", "These runs were for 3 cuts of its faces together."]}}